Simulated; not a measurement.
{"formula": "Li3NpSb2Se6", "space_group": "C2/m", "property": "magnetic ground state among collinear orders", "method": {"name": "r²SCAN", "program": "dft", "known_error": "On compounds of Ce, Yb and the actinides in our tests, it told rightly whether a magnet has a net moment or is an antiferromagnet in 29 of 41, and gave moments to 30 of 43 that have no magnetic order."}, "notes": ["The moments are spins alone, and a site's is that within a sphere whose radius is about 0.4 of its atom's shortest bond.", "The values with spin–orbit coupling rest on a further run, with no atom moved and the spins started along c. All the others leave it out. A small change in an actinide's spin doesn't show that the coupling matters little.", "A partly filled 5f shell has several states in r²SCAN, and a calculation can end in one that is up to 0.1 eV per atom above the lowest, with another gap and another ranking of the magnetic orders.", "The moments on neptunium are the spins alone, without the orbital moment, which opposes the spin and is usually as large or larger. The real moments on neptunium, and their order, may be quite different, or they may vanish.", "r²SCAN puts the filled 5f levels of neptunium too high and the empty ones too low, so the real gap may be much wider than r²SCAN's.", "With spin–orbit coupling a gap in r²SCAN is usually too narrow, so it needn't be nearer the real one than the gap without."], "caution": "Some of these results are doubtful; see the notes after them.", "values": {"magnetic_order": "antiferromagnetic", "kind_of_order_is_decided_in_this_method": false, "net_moment_μB_per_formula_unit": 0.0, "site_moments_μB": {"Np": [3.73, -3.73]}, "with_spin_orbit": {"sizes_of_spin_moments_μB": {"Np": 3.58}}, "without_it_on_the_same_k_points": {"sizes_of_spin_moments_μB": {"Np": 3.73}}, "list_of_orders_from_another_structure_or_filling": [{"order": "the ground state's order (spins opposed in none of the Np–Np pairs at 6.95 Å and 2/3 at 7.10 Å)", "energy_meV_per_magnetic_atom": -206}, {"order": "spins opposed in all of the Np–Np pairs at 6.95 Å and 2/3 at 7.10 Å", "energy_meV_per_magnetic_atom": -1.9}, {"order": "parallel spins", "energy_meV_per_magnetic_atom": 0}, {"order": "spins opposed in all of the Np–Np pairs at 6.95 Å and none at 7.10 Å", "energy_meV_per_magnetic_atom": 0.1}]}, "structure": {"cell": {"a": 7.095, "b": 12.317, "c": 6.946, "beta": 109.52}, "sites": [["Li", "2a", 0, 0, 0], ["Li", "4g", 0, 0.3197, 0], ["Np", "2d", 0, 0.5, 0.5], ["Sb", "4h", 0, 0.1652, 0.5], ["Se", "4i", 0.2441, 0, 0.7583], ["Se", "8j", 0.2464, 0.1694, 0.2436]], "relaxed_in": "r²SCAN", "starting_structure": "a calculated one from the Alexandria database"}, "ground_state": {"method": "r²SCAN", "program": "dft", "energy_above_hull_meV_per_atom": 16}, "notes_on_the_results": {"notes": ["By their coarse meshes of k-points, the list's energies can be several meV off.", "The runs in the list of orders had another structure, spin state or filling of the orbitals than the ground state, so their energies don't measure the coupling of its spins.", "Spins are parallel out to 6.95 Å, and opposed in 2/3 of the Np–Np pairs at 7.10 Å and in all at 8.10 Å. The spins form alternating (110) layers, 5.9 Å apart. With its spins parallel, the net moment is 4.00 μB per formula unit, which counts the spin outside the spheres too.", "This is the lowest state found from six collinear starts. The list's distances and energies, per Np, are from rougher runs with fewer k-points, on the structure relaxed from parallel spins. With the full k-points, and relaxed only where that promised a gain, this state lies 206 meV per Np below parallel spins. Relaxing this order promised next to no gain, so its structure is the one to which the parallel start relaxed. The list leaves out further states, from +202 up.", "The ground state's band edges weren't searched for again with spin–orbit coupling, so its gap with that may be too wide.", "Its orders lie further apart than couplings of spins could put them, mostly by their fillings of the 5f orbitals, so the order is in doubt."]}}